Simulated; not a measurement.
{"formula": "Cd3AsCl3", "space_group": "Pnma", "property": "band gap", "method": {"name": "HSE06, without phonons or spin–orbit coupling, but for the values that name the coupling", "program": "dft", "known_error": "In our tests on 150 semiconductors to which it gave 1 to 4 eV, HSE06 missed the measured gap by 0.3 eV on average, and was up to about 1 eV too narrow in ionic ones."}, "notes": ["HSE06's band edges were sought on its k-mesh, at points where the ground state's bands lie at or near their edges, and where its own levels pointed to a narrower gap. So a place that symmetry doesn't fix is usually taken from those bands, and is only rough.", "Coordinates of k are in the reciprocal axes of the conventional cell."], "structure": {"cell": {"a": 13.183, "b": 8.056, "c": 7.042}, "sites": [["Cd", "4a", 0, 0, 0], ["Cd", "4c", 0.0874, 0.25, 0.5066], ["Cd", "4c", 0.26, 0.25, 0.0053], ["As", "4c", 0.0829, 0.25, 0.1496], ["Cl", "4c", 0.4167, 0.25, 0.8009], ["Cl", "8d", 0.1692, 0.0186, 0.7035]], "relaxed_in": "r²SCAN+rVV10", "starting_structure": "a measured one from the Crystallography Open Database"}, "values": {"band_gap_eV": 2.46, "gap_type": "indirect", "valence_top_at": "near k = (0, 0.27, 0)", "conduction_bottom_at": "Γ", "least_direct_gap_eV": 2.55, "least_direct_gap_at": "Γ", "band_gap_with_spin_orbit_eV": 2.46}, "ground_state": {"method": "r²SCAN+rVV10", "program": "dft", "energy_above_hull_meV_per_atom": 11, "band_gap_eV": 1.93, "magnetic_order": "none"}, "notes_on_the_results": {"notes": ["At their nearest, the two edges' k-points lie 0.21 Å⁻¹ apart.", "Spin–orbit coupling doesn't change the gap in r²SCAN on this structure, and so is taken not to change HSE06's."]}, "run_times": {"this_property": ["HSE06 single point with band energies (28 atoms, 18 k-points, bands at 7 k-points): 40 s on 32 vCPUs (AMD EPYC).", "r²SCAN single point (28 atoms, 18 k-points): 22 s on 4 vCPUs (AMD EPYC).", "r²SCAN single point (28 atoms, 72 k-points): 19 s on 16 vCPUs (AMD EPYC).", "r²SCAN single point with band energies, 2 runs (28 atoms, 18 k-points): 16 s (bands at 14 k-points) and 33 s (bands at 61 k-points) on 16 vCPUs (AMD EPYC).", "r²SCAN+SOC single point with band energies (28 atoms, 18 k-points, with a search for the band edges over many further k-points): 47 s on 16 vCPUs (AMD EPYC).", "Together these used 53 vCPU-minutes.", "Of these, the runs added for a study of the band edges with spin–orbit coupling (methods run: r²SCAN, r²SCAN+SOC) used 32 vCPU-minutes.", "A calculation may also rest on runs that weren't added for it."]}}